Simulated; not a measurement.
{"formula": "NbGaAl", "space_group": "Cmcm", "property": "relaxed structure and formation energy", "method": {"name": "r²SCAN", "program": "dft", "known_error": "On alloys and other crystals with few anions or none in our tests, it missed measured formation enthalpies by 0.05 eV per atom and volumes by 1.5% on average. Its competing phases and elements may have used any of our builds. Put on one zero, their energies agreed within 0.13 meV per atom in nine of ten, but about one magnetic run in fifty ended in another state."}, "notes": ["A learned potential took the relaxation's first steps, and DFT finished it. No distortion of lower symmetry was looked for, except any that an order of spins or orbitals brings, so the crystal may be unstable against one.", "The hull is built from a list of measured and predicted phases of these elements, in the same method. Most of those were relaxed by a learned potential and then loosely by DFT, which in a few left the potential's cell as it was.", "In our tests the cohesive energies of 22 transition metals missed by 0.4 eV per atom on average, and a compound carries its elements' errors in proportion.", "The states at the Fermi level are averaged over about 0.1 eV.", "The formation energy is relative to bcc Nb, α-Ga and fcc Al.", "Our list of phases has no other structure of this formula, so none was compared."], "values": {"formation_energy_eV_per_atom": -0.377, "energy_above_hull_meV_per_atom": 74, "cohesive_energy_eV_per_atom": 4.66, "band_gap_eV": 0.0, "states_at_fermi_level_per_eV_per_atom": 0.32, "unenhanced_sommerfeld_coefficient_mJ_per_K2_per_mol_of_atoms": 0.76, "density_g_per_cm3": 6.47, "volume_Å3_per_atom": 16.22, "magnetic_order": "none", "dimensions_of_bonding": 3, "is_polar": false, "nearest_neighbours_Å": {"Al–Al": 2.69, "Nb–Ga": 2.69}, "neighbours": {"Nb": "6 Ga (4 at 2.69 and 2 at 2.92 Å), 4 Al (2 at 2.87 and 2 at 2.91 Å) and 2 Nb at 3.04 Å [cuboctahedron]", "Ga": "6 Nb (4 at 2.69 and 2 at 2.92 Å), 2 Ga at 2.74 Å and 4 Al (2 at 3.03 and 2 at 3.05 Å) [cuboctahedron]", "Al": "4 Al at 2.69 Å, 4 Nb (2 at 2.87 and 2 at 2.91 Å) and 4 Ga (2 at 3.03 and 2 at 3.05 Å) [cuboctahedron]"}, "lowest_mixture_of_other_formulas": [{"formula": "NbGaAl2", "space_group": "I4/mmm", "share_of_atoms": 0.571, "formation_energy_eV_per_atom": -0.462, "structure_is_from": "Alexandria"}, {"formula": "Nb3Ga2", "space_group": "P4/mbm", "share_of_atoms": 0.238, "formation_energy_eV_per_atom": -0.449, "structure_is_from": "the Materials Project"}, {"formula": "NbGa2Al", "space_group": "I-4m2", "share_of_atoms": 0.191, "formation_energy_eV_per_atom": -0.421, "structure_is_from": "Alexandria"}], "energy_above_that_mixture_meV_per_atom": 74}, "structure": {"cell": {"a": 3.851, "b": 13.502, "c": 3.744}, "sites": [["Nb", "4c", 0, 0.0889, 0.25], ["Ga", "4c", 0, 0.4259, 0.25], ["Al", "4c", 0, 0.7503, 0.25]], "relaxed_in": "r²SCAN", "before_relaxation": {"source": "a calculated one from the Alexandria database", "space_group": "Cmcm", "cell": {"a": 3.86, "b": 13.618, "c": 3.775}, "sites": [["Nb", "4c", 0, 0.0897, 0.25], ["Ga", "4c", 0, 0.4258, 0.25], ["Al", "4c", 0, 0.7506, 0.25]]}}, "notes_on_the_results": {"notes": ["No lower state came from starting with parallel spins."]}, "run_times": {"relaxation_and_ground_state": ["The learned potential PET-MAD, first guess at the structure, which DFT may not use (6 atoms): 15 s on 4 vCPUs (AMD EPYC).", "r²SCAN single point, 5 runs (6 atoms): from 6 s (336 k-points, light settings) to 12 s (972 k-points) on 4 vCPUs (AMD EPYC), summing to 45 s.", "r²SCAN relaxation (6 atoms, 400 k-points, 6 steps): 16 s on 4 vCPUs (AMD EPYC).", "r²SCAN relaxation (6 atoms, 972 k-points, 6 steps): 11 s on 16 vCPUs (AMD EPYC).", "r²SCAN single point with band energies (6 atoms, 448 k-points, bands at 364 k-points): 8 s on 16 vCPUs (AMD EPYC).", "Together these used 10 vCPU-minutes."]}}